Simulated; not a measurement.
{"formula": "YAgAuZn", "space_group": "F-43m", "property": "orbital make-up of the electronic states", "method": {"name": "r²SCAN, with Löwdin's projections of the states", "program": "our DFT code", "known_error": "In our tests on 61 crystals, our DFT code and VASP agreed within 0.05 eV on a centre and 1 point on a share nine times in ten, but another choice of orbitals often changes a share by 10 to 60% of itself, and typically moves a centre by 0.1 eV, or by 0.3 for an early metal's d and 0.7 for a metal's p."}, "notes": ["Our DFT code projects the states on free atoms' orbitals, made orthogonal by Löwdin's method, and our own script averages over energy, so counts and shares are approximate.", "A shell's centre is the mean energy of the middle 80% of its filled states, over all its element's atoms, and its marks are the means around their 10% and 90% points. Its count includes its share of the bonds, so a formally empty shell has one too.", "In our tests against measurement (in arXiv:1505.05245 and arXiv:2007.11150), r²SCAN put the d states of Zn and Cd 1.6 to 3.2 eV too high.", "Energies are from the Fermi level, and states are counted down to −12 eV, or −17 for Y 4d and Zn 3d. A shell may have gaps between its marks, so its centre is a mean and needn't be a level. Weight in a distant band can pull a mark far out, and the centre too.", "Densities of states are of both spins, and are converged to about 5%, except beside narrow peaks and in dips. Those at the Fermi level are averaged over about 0.1 eV, so beside a steep edge they take in its tail.", "The rest of the states lies in shells that aren't named, such as most elements' outer s, or in no orbital, as between the atoms. Most metals' empty p shells aren't projected on, so their neighbours' counts and shares take in part of that weight.", "The d shell of Y is wide enough to take in part of the neighbours' states, so its weight in the filled states and at the Fermi level can be too high.", "These states are calculated without spin–orbit coupling, which would split Au 5d."], "values": {"filled_shells": {"Y 4d": {"electrons_per_atom": 2.5, "centre_eV": -2.62, "lower_mark_eV": -6.1, "upper_mark_eV": -0.2}, "Ag 4d": {"electrons_per_atom": 9.8, "centre_eV": -5.26, "lower_mark_eV": -6.0, "upper_mark_eV": -4.4}, "Au 5d": {"electrons_per_atom": 9.6, "centre_eV": -4.89, "lower_mark_eV": -5.8, "upper_mark_eV": -4.1}, "Zn 3d": {"electrons_per_atom": 10.0, "centre_eV": -7.32, "lower_mark_eV": -7.4, "upper_mark_eV": -6.9}}, "states_at_the_fermi_level_per_eV_per_atom": 0.54, "mean_states_per_eV_per_atom_in_ranges_from_the_fermi_level": {"−1.5 to 0 eV": 0.4, "−0.3 to 0 eV": 0.52, "0 to 0.3 eV": 0.56, "0 to 1.5 eV": 0.32}, "shares_at_the_fermi_level_percent": {"Y 4d": 57, "Au 5d": 4, "Ag 4d": 3, "the rest": 36}, "states_at_the_fermi_level_per_eV_per_atom_of_its_element": {"Y 4d": 1.22, "Ag 4d": 0.061, "Au 5d": 0.083, "Zn 3d": 0.007}}, "structure": {"cell": {"a": 6.774}, "sites": [["Y", "4a", 0, 0, 0], ["Ag", "4c", 0.25, 0.25, 0.25], ["Au", "4d", 0.75, 0.75, 0.75], ["Zn", "4b", 0.5, 0.5, 0.5]], "relaxed_in": "r²SCAN", "starting_structure": "a calculated one from the Open Quantum Materials Database"}, "ground_state": {"method": "r²SCAN", "program": "our DFT code", "energy_above_hull_meV_per_atom": 108, "magnetic_order": "none"}, "notes_on_the_results": {"notes": ["Within 1.5 eV of the Fermi level the density of states, per eV and atom and averaged over about 0.1 eV, is highest (0.57) at +0.15 eV. It stays above half of that from −2.23 to +0.62 eV, which reaches beyond those 1.5 eV. Within 1.5 eV of the Fermi level it is lowest (0.19) at +1.05 eV."]}, "run_times": {"this_property": ["Our DFT code, r²SCAN single point with density of states (4 atoms, 9×9×9 k-mesh, 17×17×17 k-mesh for the density of states): 21 s on 4 vCPUs (AMD EPYC)."]}}